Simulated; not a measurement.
{"formula": "SiO2", "space_group": "P4_12_12", "property": "surface energy and band edges", "of": {"face": "(1 0 0)", "termination": "O, with Si at 0.45 Å beneath it as cut"}, "method": {"name": "r²SCAN on a slab, with HSE06 for the band edges that are marked so", "program": "dft", "known_error": "In our tests on ten faces, ionisation energies were on average 0.4 eV off in HSE06 and 0.8 in r²SCAN, and up to 1.1 and 1.7 too low (MgO), and seven faces' affinities 0.3 and 0.4 eV off on average, and up to 0.9 and 1.2; the surface energy is untested."}, "notes": ["The cut parts groups that share a corner in the crystal, and leaves the bridging O on only one of them. Such a face may bond again in a way that wasn't found, and lie much lower.", "The band edges are the crystal's own, and leave out the face's states in the gap.", "The cut breaks 5.8 Si–O (1.61 Å) bonds per nm², for the two new faces together.", "The slab is bare and stoichiometric. A learned potential (PET-OMat) chose its cut and starting positions, from which r²SCAN relaxed it, with its middle held. A reconstruction may have been missed.", "The remaining notes are on the crystal's structure and ground state.", "A real form can lie above another if it is made at high pressure or temperature. DFT can also misrank two forms, as r²SCAN puts rutile above anatase, and hcp Co above bcc.", "The gap in r²SCAN is typically 20 to 30% too narrow, by our tests."], "caution": "Some of these results are doubtful; see the notes after them.", "structure": {"cell": {"a": 4.984, "c": 6.926}, "sites": [["Si", "4a", 0.1982, 0.1982, 0], ["O", "8b", 0.1081, 0.7616, 0.4309]], "relaxed_in": "r²SCAN", "starting_structure": "a measured one from the Crystallography Open Database", "slab": {"atoms": 60, "thickness_A": 24.9, "surface_cell": {"a": 4.98, "b": 6.93, "gamma": 90.0}}}, "values": {"surface_energy_J_per_m2": 2.2, "ionisation_energy_eV": 9.37, "electron_affinity_eV": 3.03, "ionisation_energy_hse06_eV": 10.28, "electron_affinity_hse06_eV": 2.77, "gap_at_face_eV": 3.22, "filled_surface_states_above_valence_top_eV": 2.37, "empty_surface_states_below_conduction_bottom_eV": 0.75, "tensile_surface_stress_averaged_over_directions_N_per_m": 0.0, "outer_atoms_move_out_from_slab_middle_A": {"O": -0.18}}, "measured": ["Measured on SiO2 (amorphous): electron affinity 0.9 eV (300 K, approximate).", "Measured on SiO2 (phase not stated): electron affinity 0.9 eV.", "Measured on SiO2 (amorphous): ionisation energy 9.4 eV.", "Measured on SiO2 (phase not stated): mean surface energy 0.287 J/m².", "Measured on SiO2 (amorphous): mean surface energy 0.259 J/m² (296 K, heat of solution).", "Measured on SiO2 (amorphous): mean surface energy 0.259 J/m² (296 K, surface enthalpy, dried precipitated silica gel, heat of solution calorimetry)."], "ground_state": {"method": "r²SCAN", "program": "dft", "energy_above_hull_meV_per_atom": 7, "magnetic_order": "none"}, "notes_on_the_results": {"notes": ["The face's states suggest that broken Si–O bonds are left dangling, and a face that rebonds can have a far lower energy and other band edges.", "The gap is wider than any in our tests, so the band edges may be off by more than in those.", "The remaining notes are on the crystal's structure and ground state.", "The crystal lies 7 meV per atom above another structure of this formula, a measured one (COD 9005017) in space group P3_221."]}, "run_times": {"this_property": ["The learned potential PET-OMat, first guess at the structure, which DFT may not use (12 atoms): 11 s on 4 vCPUs (Intel Xeon).", "The learned potential PET-OMat, screening and relaxations of candidate slabs, 4 runs (at most 128 atoms): from 2.0 min (1 face) to 18 min (14 faces) on 16 vCPUs, summing to 28 min.", "r²SCAN relaxation in a fixed cell, 8 runs (cell with vacuum): from 12 s (36 atoms, 12 k-points, 7 steps) to 78 s (120 atoms, 4 k-points, 10 steps) on 16 vCPUs (AMD EPYC), summing to 4.2 min.", "r²SCAN single point, 7 runs (cell with vacuum): from 14 s (36 atoms, 25 k-points) to 44 s (120 atoms, 9 k-points) on 16 vCPUs (AMD EPYC), summing to 2.5 min.", "r²SCAN single point, 8 runs: from 7 s (12 atoms, 75 k-points) to 26 s (24 atoms, 25 k-points, cell with vacuum) on 4 vCPUs (AMD EPYC), summing to 2.1 min.", "r²SCAN single point with band energies, 4 runs (cell with vacuum): from 23 s (36 atoms, 25 k-points, bands at 28 k-points) to 93 s (120 atoms, 9 k-points, bands at 17 k-points) on 16 vCPUs (AMD EPYC), summing to 3.2 min.", "r²SCAN single point with band energies, 2 runs (12 atoms, bands at 1 k-point): 7 s (32 k-points) and 7 s (75 k-points) on 4 vCPUs (AMD EPYC).", "HSE06 single point (12 atoms, 32 k-points): 9 s on 16 vCPUs (AMD EPYC).", "HSE06 single point, 4 runs (cell with vacuum): from 69 s (24 atoms, 9 k-points) to 17 min (72 atoms, 4 k-points) on 16 vCPUs (AMD EPYC), summing to 23 min.", "Together these used 16 vCPU-hours.", "These runs were for 4 cuts of its faces together."]}}